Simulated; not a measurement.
{"formula": "Mn2Rh3Si", "space_group": "Cmmm", "property": "Bader charges", "method": {"name": "r²SCAN, with Bader's analysis of the density", "program": "our DFT code", "known_error": "In our tests on over 100 crystals, our DFT code's and VASP's mean charges of an element differed by 0.01 e in the median, and by about 0.3 e at most, in perchlorates, where our DFT code's match a calculation with all the electrons."}, "notes": ["Sites are numbered by element in the order of the structure's list, and are given only where an element's atoms differ by 0.05 e or more.", "A Bader charge is not an oxidation state: in a salt it's usually smaller, and in an alloy it also counts how the atoms share the space.", "Our own script averages the atoms' charges, and gives any maximum of the density on a bond between two like atoms of a non-metal or metalloid to those atoms.", "Electrons between the atoms, as in an electride, count as an atom's unless the density has a maximum there.", "The remaining notes are on the crystal's structure and ground state.", "r²SCAN can give a metal moments that are too large, or that the real one lacks, and can choose the wrong order.", "r²SCAN's large moments on Mn made several metals' volumes over 5% too large in our tests."], "values": {"mean_charges_e": {"Mn": 0.83, "Rh": -0.8, "Si": 0.73}, "charges_of_unlike_sites_e": {"Mn1": 0.8, "Mn2": 0.9, "Mn3": 0.82, "Rh1": -0.85, "Rh2": -0.78}, "mean_basin_volumes_Å3": {"Mn": 10.3, "Rh": 16.7, "Si": 10.5}}, "structure": {"cell": {"a": 4.221, "b": 12.678, "c": 6.056}, "sites": [["Mn", "2a", 0, 0, 0], ["Mn", "2d", 0, 0, 0.5], ["Mn", "4i", 0, 0.3336, 0], ["Rh", "4l", 0, 0.5, 0.2597], ["Rh", "8n", 0, 0.1718, 0.2686], ["Si", "4j", 0, 0.3398, 0.5]], "relaxed_in": "r²SCAN", "starting_structure": "a calculated one from the Alexandria database"}, "ground_state": {"method": "r²SCAN", "program": "our DFT code", "energy_above_hull_meV_per_atom": 0, "magnetic_order": "ferromagnetic"}, "run_times": {"this_property": ["Our DFT code, r²SCAN single point with Bader charges (12 atoms, 576 k-points, spin-polarised): 46 s on 16 vCPUs (AMD EPYC)."]}}